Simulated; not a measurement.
{"formula": "SrCaS6", "space_group": "C2", "property": "electric field gradients and quadrupole couplings", "method": {"name": "r²SCAN", "program": "dft", "known_error": "In our tests on 74 crystals, 83 quadrupole couplings of various elements lay typically 10% from the measured ones, and within 25% four times in five, though small ones can be far off."}, "notes": ["The gradients are for atoms at rest. Vzz is the tensor's principal value of largest size. A coupling is the size of eQVzz/h, for the isotope's tabulated quadrupole moment Q (Stone, IAEA, INDC(NDS)-0833, 2021). A site's number counts its element's sites in the structure's order.", "The remaining notes are on the crystal's structure and ground state.", "The gap in r²SCAN is typically 20 to 30% too narrow, by our tests."], "structure": {"cell": {"a": 7.881, "b": 7.075, "c": 6.838, "beta": 90.7}, "sites": [["Sr", "2a", 0, 0, 0], ["Ca", "2b", 0, 0.495, 0.5], ["S", "2a", 0, 0.456, 0], ["S", "2b", 0, 0.9697, 0.5], ["S", "4c", 0.1583, 0.6331, 0.8441], ["S", "4c", 0.1751, 0.1493, 0.6342]], "relaxed_in": "r²SCAN", "starting_structure": "a calculated one from the Open Quantum Materials Database"}, "values": {"sites": {"Sr": {"Vzz_1e21_V_per_m2": -2.91, "asymmetry": 0.55, "isotope": "87Sr", "quadrupole_coupling_size_MHz": 21.5, "highest_NQR_line_MHz": 3.49}, "Ca": {"Vzz_1e21_V_per_m2": -2.37, "asymmetry": 0.36, "isotope": "43Ca", "quadrupole_coupling_size_MHz": 2.34, "highest_NQR_line_MHz": 0.494}, "S1": {"Vzz_1e21_V_per_m2": -28.7, "asymmetry": 0.51, "Vzz_axis": "at 90° to its shortest bond (to S)", "isotope": "33S", "quadrupole_coupling_size_MHz": 48.1, "highest_NQR_line_MHz": 25.1}, "S2": {"Vzz_1e21_V_per_m2": -28.7, "asymmetry": 0.49, "Vzz_axis": "at 90° to its shortest bond (to S)", "isotope": "33S", "quadrupole_coupling_size_MHz": 48.2, "highest_NQR_line_MHz": 25.0}, "S3": {"Vzz_1e21_V_per_m2": 26.8, "asymmetry": 0.07, "Vzz_axis": "towards a neighbouring S", "isotope": "33S", "quadrupole_coupling_size_MHz": 45.0, "highest_NQR_line_MHz": 22.5}, "S4": {"Vzz_1e21_V_per_m2": 26.3, "asymmetry": 0.12, "Vzz_axis": "towards a neighbouring S", "isotope": "33S", "quadrupole_coupling_size_MHz": 44.2, "highest_NQR_line_MHz": 22.1}}}, "ground_state": {"method": "r²SCAN", "program": "dft", "energy_above_hull_meV_per_atom": 66, "magnetic_order": "none"}, "notes_on_the_results": {"notes": ["By Löwdin's projections, S1's p orbital along the axis of Vzz holds 1.85 electrons, and the two across it 1.14 each on average; S2's p orbital along the axis of Vzz holds 1.84 electrons, and the two across it 1.14 each on average; S3's p orbital along the axis of Vzz holds 1.03 electrons, and the two across it 1.75 each on average. These counts move charge from anions to cations, so they compare only between sites with like neighbours, and to about 0.03 electron. In our tests such counts followed large changes of a gradient, but not always those of about 10%."]}, "run_times": {"this_property": ["r²SCAN single point with electric field gradients (8 atoms, 196 k-points): 11 s on 4 vCPUs (AMD EPYC).", "r²SCAN single point (8 atoms, 196 k-points): 14 s on 4 vCPUs (AMD EPYC).", "Together these used 1.7 vCPU-minutes."]}}